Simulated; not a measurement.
{"formula": "BeSnAs2", "space_group": "I-42d", "property": "point defect", "of": {"defect": "Sn vacancy"}, "method": {"name": "HSE06 supercell at one k-point, with the atoms held where r²SCAN left them after a search in PBEsol, and corrected for its size", "program": "VASP 6.6.1, with our DFT code for the band gap and the permittivities, our DFT code for the step to the valence-band top, and pydefect 0.10.1 for the correction", "known_error": "This sort of defect wasn't checked systematically, but donors' levels deeper than 0.1 eV were 0.3 eV from measured ones on average, and anion vacancies' 0.5 eV. Any check of this hybrid's levels against measurement, here or in the notes, used r²SCAN's step from the supercell's highest filled level to the valence-band top. None was repeated with the hybrid's own step, which is used here. That step is calculated in our DFT code, and is taken to be the same in VASP."}, "notes": ["Charges from +2 to −4 were calculated, in a supercell of 48 atoms whose images lie 10.5 Å apart. There, at one mean-value k-point, away from Γ, VASP relaxed 47 defect structures with PBEsol, and then, with r²SCAN, the best at each charge that the defect held. A relaxation stops, often at its first step in the second functional, once it is predicted to gain under 4 meV more in the first or 8 meV in the second, and that gain is counted. One that runs out of steps may have up to 50 meV left. The size correction (after Kumagai and Oba) uses a static permittivity of 13.2 to 13.3 by axis.", "At a charge of −2 or above, the vacancy's holes can bond the anions around it in many ways. So further starting structures brought those anions together, or moved one towards the empty site. The most promising new structures, if any, were also relaxed in r²SCAN, and count where it finds them clearly lower. A still lower one isn't ruled out.", "The remaining notes are on the crystal's structure and ground state.", "With spin–orbit coupling a gap in r²SCAN is usually too narrow, so it needn't be nearer the real one than the gap without."], "caution": "Some of these results are doubtful; see the notes after them.", "structure": {"cell": {"a": 5.613, "c": 11.295}, "sites": [["Be", "4a", 0, 0, 0], ["Sn", "4b", 0, 0, 0.5], ["As", "8d", 0.1974, 0.25, 0.125]], "relaxed_in": "r²SCAN", "starting_structure": "a calculated one from the Materials Project"}, "values": {"host_band_gap_eV": 1.33, "stable_charges": [1, 0], "further_charges_may_be_stable": true, "transition_levels": [{"charges": "+1/0", "above_valence_band_eV": 0.04, "below_conduction_band_eV": 1.29}]}, "ground_state": {"method": "r²SCAN", "program": "our DFT code", "energy_above_hull_meV_per_atom": 0, "magnetic_order": "none"}, "notes_on_the_results": {"notes": ["VASP then ran HSE06 on six of the defect's structures and on the perfect cell, with the atoms held. Those are the states that were stable in r²SCAN or might become so, and the hybrid hasn't tested any other charge. The valence-band top is the perfect cell's highest level, moved by HSE06's own step from its k-point to the true top, and the gap of 1.3 eV is HSE06's by our DFT code. These values leave out spin–orbit coupling, which narrows the ground state's gap by 0.11 eV. The step from the perfect cell's highest filled level to the valence-band top is 0.62 eV, by two HSE06 runs in our DFT code on r²SCAN's structures: the perfect supercell at its one k-point, and the crystal's own cell on a k-mesh. Having only one k-point shifts that level, usually downwards through the exact exchange, and counting the step from it cancels that error.", "As the Fermi level rises through the gap, the defect's charge goes from +1 to 0. (+1/0) lies 0.04 eV above the valence-band top and 1.29 eV below the conduction-band bottom.", "At a charge of 0, one As atom nearby moves 2.5 Å, into the empty site, and then has 3 As at 2.52 Å. At a charge of +1, with one unpaired electron and 45% of the atoms' spin on one Sn, one As atom nearby moves 2.5 Å, into the empty site, and then has 3 As at 2.50 to 2.53 Å.", "At a charge of 0 and +1 it has in effect become As on Sn's site beside a vacancy of As. No barrier to that change was calculated, so a plain vacancy may persist, with other levels. Only the nearest neighbours are listed, so longer bonds may be left out.", "The closed shell at a charge of −4 didn't come out stable, but may be, since in r²SCAN the size correction and the valence-band top's move to HSE06's come to over two thirds of its level's height.", "The study in r²SCAN has these doubts, which the hybrid hasn't tested. With the Fermi level at the conduction-band bottom, Be on Sn's site and a distant vacancy of Be together cost 2.0 eV less, so there this vacancy may turn into such a pair.", "The level (+1/0) lies so near the valence-band top that the charge +1 may not be stable.", "Separate calculations, on this crystal or similar ones, suggest that, at a charge of −1, −2, −3 or −4, the vacancy may have a lower structure than this search found, in which an atom of another element has left its own site for the empty one. So the values that this is estimated to change most aren't given, and others may be off by some tenths of an eV. The other values and notes are for the structures that were found, which may persist behind a barrier that wasn't calculated.", "The remaining notes are on the crystal's structure and ground state.", "At its size, the gap in r²SCAN is typically 20 to 40% too narrow, by our tests, and can be under half the real one."]}, "run_times": {"this_property": ["Our DFT code, r²SCAN single point (8 atoms, 75 k-points): 9 s on 4 vCPUs (Intel Xeon Platinum 8375C).", "Our DFT code, HSE06 single point with band energies, 2 runs (8 atoms, 75 k-points, bands at 1 k-point): 29 s each on 16 vCPUs.", "Our DFT code, r²SCAN single point with band energies (8 atoms, 5×5×5 k-mesh, bands at 4 k-points): 6 s on 4 vCPUs (AMD EPYC).", "Our DFT code, r²SCAN DFPT Γ-point phonons, permittivity and Born charges with their ground state (8 atoms, 147 k-points, 8×8×8 k-mesh for the density and further k-points of its own for the field's response): 5.8 min on 4 vCPUs (Intel Xeon Platinum 8375C).", "pydefect, finite-size charge corrections, 47 runs: 2 to 3 s each on 4 vCPUs, summing to 99 s.", "Our DFT code, HSE06 single point of the perfect supercell for the step to the valence-band top (48 atoms, 1 k-point): 18 s on 16 vCPUs (Intel Xeon).", "Our DFT code, HSE06 single point with band edges for the step to the valence-band top (8 atoms, 125 k-points): 18 s on 16 vCPUs (Intel Xeon).", "Its runs, timed or not, include those on the perfect crystal, and the semilocal search for the defect's structures."]}}